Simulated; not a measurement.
{"formula": "Ba2UOsO8", "space_group": "P-1", "property": "relaxed structure and formation energy", "method": {"name": "r²SCAN", "program": "dft", "known_error": "On compounds of Pa to Cm in our tests, with or without rVV10, it missed over 50 measured formation enthalpies by 0.07 to 0.08 eV per atom and 147 volumes by 2.2% on average. Its competing phases and elements may have used any of our builds. Put on one zero, their energies agreed within 0.13 meV per atom in nine of ten, but about one magnetic run in fifty ended in another state."}, "notes": ["A learned potential took the relaxation's first steps, and DFT finished it. No distortion of lower symmetry was looked for, except any that an order of spins or orbitals brings, so the crystal may be unstable against one.", "The values with spin–orbit coupling rest on a further run, with no atom moved. All the others leave it out. With Pa to Cm we haven't tested the coupling's effect on the formation energy against measurement, and it can differ much between functionals and between programs.", "The hull is built from a list of measured and predicted phases of these elements, in the same method. Most of those were relaxed by a learned potential and then loosely by DFT, which in a few left the potential's cell as it was.", "In our tests the cohesive energies of 22 transition metals missed by 0.4 eV per atom on average, and a compound carries its elements' errors in proportion.", "In our tests the cohesive energies of Th to Cm missed by up to 1 eV per atom.", "A label such as O1 counts that element's sites, in the structure's order.", "The formation energy is relative to bcc Ba, α-U, hcp Os and O₂ molecules.", "Our list of phases has no other structure of this formula, so none was compared.", "Uranium has no stable isotope, so this crystal is radioactive.", "Where empty 5f levels set the gap, that in r²SCAN can be far narrower than a hybrid functional's, and we haven't tested it against measurement."], "caution": "Some of these results are doubtful; see the notes after them.", "values": {"formation_energy_eV_per_atom": -2.611, "energy_above_hull_meV_per_atom": 67, "cohesive_energy_eV_per_atom": 5.98, "band_gap_eV": 0.65, "gap_is_direct": true, "least_direct_gap_eV": 0.65, "density_g_per_cm3": 6.32, "volume_Å3_per_atom": 18.2, "magnetic_order": "none", "formation_energy_with_spin_orbit_eV_per_atom": -2.634, "band_gap_with_spin_orbit_eV": 0.63, "least_direct_gap_with_spin_orbit_eV": 0.63, "dimensions_of_bonding": 3, "is_polar": false, "nearest_neighbours_Å": {"Os–O": 1.78, "U–O": 1.91, "Ba–O": 2.61}, "neighbours": {"Ba": "7 O at 2.61 to 2.79 Å [1 more O at 3.57 Å]", "U": "6 O (2 at 1.91, 2 at 2.18 and 2 at 2.25 Å, the nearest two 180° apart) [UO₆ octahedron, uneven bonds, angles 79 to 101°]", "Os": "6 O (2 at 1.78, 2 at 2.01 and 2 at 2.03 Å, the nearest two 180° apart) [OsO₆ octahedron, uneven bonds]", "O1": "1 Os at 2.01 Å, 1 U at 2.18 Å and 1 Ba at 2.61 Å", "O2": "1 Os at 2.03 Å, 1 U at 2.25 Å and 2 Ba at 2.72 and 2.76 Å", "O3": "1 Os at 1.78 Å and 2 Ba at 2.79 Å", "O4": "1 U at 1.91 Å and 2 Ba at 2.66 and 2.73 Å"}, "shortest_distances_of_other_pairs_Å": {"U–Os": 3.15, "Ba–Os": 3.58, "Ba–U": 3.85}, "lowest_mixture_of_other_formulas": [{"formula": "BaUO4", "space_group": "Pbcm", "share_of_atoms": 0.5, "formation_energy_eV_per_atom": -3.444, "structure_is_from": "the Materials Project"}, {"formula": "BaOs2O6", "space_group": "P-1", "share_of_atoms": 0.25, "formation_energy_eV_per_atom": -1.703, "structure_is_by_analogy": true}, {"formula": "Ba2OsO6", "space_group": "P-3m1", "share_of_atoms": 0.25, "formation_energy_eV_per_atom": -2.123, "structure_is_from": "our own calculations"}], "energy_above_that_mixture_meV_per_atom": 67}, "structure": {"cell": {"a": 6.041, "b": 6.304, "c": 6.485, "alpha": 76.56, "beta": 66.71, "gamma": 77.4}, "sites": [["Ba", "2i", 0.3852, 0.3181, 0.3261], ["U", "1a", 0, 0, 0], ["Os", "1c", 0, 0.5, 0], ["O", "2i", 0.1899, 0.2092, 0.0775], ["O", "2i", 0.2088, 0.6658, 0.0682], ["O", "2i", 0.2041, 0.5197, 0.7114], ["O", "2i", 0.2379, 0.0178, 0.6977]], "relaxed_in": "r²SCAN", "before_relaxation": {"source": "a calculated one from the Alexandria database", "space_group": "P-1", "cell": {"a": 6.152, "b": 6.341, "c": 6.526, "alpha": 76.58, "beta": 66.97, "gamma": 77.27}, "sites": [["Ba", "2i", 0.3888, 0.3151, 0.3258], ["U", "1a", 0, 0, 0], ["Os", "1c", 0, 0.5, 0], ["O", "2i", 0.1834, 0.2058, 0.085], ["O", "2i", 0.2047, 0.6672, 0.0724], ["O", "2i", 0.2081, 0.5155, 0.7126], ["O", "2i", 0.24, 0.0188, 0.6979]]}}, "notes_on_the_results": {"notes": ["With a gap as narrow as this crystal's, r²SCAN can put the wrong valley lowest, as it does in Ge.", "Through its 7 O, Ba shares edges with 3 Ba, 1 U and 2 Os, and corners with 3 U and 1 Os. Through its 6 O, U shares edges with 2 Ba and 2 Os, and corners with 6 Ba. Through its 6 O, Os shares edges with 4 Ba and 2 U, and corners with 2 Ba.", "No moments survive from a start with parallel spins.", "The band gap is direct, at the zone-boundary point k = (0.5, 0.5, 0). Here k is in the reciprocal axes of the conventional cell.", "Spin–orbit coupling changes the gap by at most a third, and on average narrows the direct gaps by under a third of the least one, so the bands are taken not to be inverted by it."]}, "run_times": {"relaxation_and_ground_state": ["The learned potential PET-OMat, first guess at the structure, which DFT may not use (12 atoms): 10 s on 4 vCPUs (AMD EPYC).", "r²SCAN single point, 2 runs (12 atoms): 29 s (4×4×4 k-mesh) and 38 s (48 k-points, spin-polarised) on 4 vCPUs (Intel Xeon).", "r²SCAN single point, 2 runs (12 atoms): 13 s (180 k-points) and 21 s (6×6×6 k-mesh) on 16 vCPUs (Intel Xeon).", "r²SCAN relaxation (12 atoms, 96 k-points, 9 steps): 82 s on 16 vCPUs (Intel Xeon).", "r²SCAN single point with band energies, 3 runs (12 atoms, 120 k-points): from 16 s (bands at 39 k-points) to 18 s (bands at 322 k-points) on 16 vCPUs (Intel Xeon), summing to 50 s.", "r²SCAN+SOC single point with band energies, 2 runs (12 atoms, 4×4×4 k-mesh): 19 s (with a search for the band edges over many further k-points) and 22 s (bands at 15 k-points) on 16 vCPUs (Intel Xeon).", "Together these used 60 vCPU-minutes."]}}